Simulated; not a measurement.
{"formula": "CdAl4As4S", "space_group": "R3m", "property": "Seebeck coefficient against doping and temperature", "of": {"carriers": "electrons"}, "method": {"name": "Boltzmann equation at a constant relaxation time, on HSE06's bands with spin–orbit coupling, as our own script fitted them to its levels and r²SCAN's", "program": "The DFT code and BoltzTraP2 26.3.1", "known_error": "In our only tests with gaps over 1 eV in r²SCAN, on three oxides and TiCoSb, whose gaps reach 2.2 eV, it fell short of all 14 measured coefficients, typically by a third. Our checks add no k-points between the lines that a note describes, so a value can occasionally be off by several times what they show, above all where many bands cross near an edge, as in a supercell."}, "notes": ["Each mass is that of one parabolic band with as many electrons and the same conductivity or Seebeck coefficient.", "The values without an axis are for grains of all orientations side by side.", "While one sign of carrier conducts, the coefficient depends on how the relaxation time changes with energy, and not on its length. The second set of values has scattering in proportion to the density of states, which in doped crystals missed measurements by more, nearly always falling short, and sometimes had the wrong sign.", "The highest power factor is sought among the dopings of 10¹⁷ to 10²¹ per cm³ that give the coefficient the carriers' own sign, and leave the Fermi level within 0.5 eV of the gap.", "Doping only moves the Fermi level in the static crystal's bands, which is crude at 10²¹ per cm³. Phonon drag and polarons are left out, and whether the crystal can be so doped or so heated isn't calculated.", "The remaining notes are on the crystal's structure and ground state.", "The gap in r²SCAN is typically 20 to 30% too narrow, by our tests."], "structure": {"cell": {"a": 4.029, "c": 49.662}, "sites": [["Cd", "3a", 0, 0, 0], ["Al", "3a", 0, 0, 0.1995], ["Al", "3a", 0, 0, 0.4012], ["Al", "3a", 0, 0, 0.5988], ["Al", "3a", 0, 0, 0.8002], ["As", "3a", 0, 0, 0.1498], ["As", "3a", 0, 0, 0.549], ["As", "3a", 0, 0, 0.7505], ["As", "3a", 0, 0, 0.948], ["S", "3a", 0, 0, 0.3555]], "relaxed_in": "r²SCAN", "starting_structure": "a calculated one, made by putting other elements into a structure from the Materials Project or the Crystallography Open Database and relaxing it with the learned potential PET-OMat"}, "values": {"net_doping_per_cm3": [1e+18, 1e+19, 1e+20, 1e+21], "seebeck_coefficient_microvolt_per_K": {"300 K": [-472, -278, -112, -23], "600 K": [-566, -370, -184, -49], "900 K": [-620, -422, -230, -79]}, "seebeck_coefficient_with_scattering_by_density_of_states_microvolt_per_K": {"300 K": [-421, -228, -69, -14], "600 K": [-512, -316, -138, -27], "900 K": [-569, -372, -185, -40]}, "seebeck_coefficient_by_axis_microvolt_per_K": {"a": {"300 K": [-476, -281, -116, -22], "600 K": [-573, -376, -190, -48], "900 K": [-625, -427, -235, -77]}, "c": {"300 K": [-461, -266, -94, -29], "600 K": [-543, -346, -159, -58], "900 K": [-597, -400, -210, -88]}}, "conductivity_over_relaxation_time_1e18_per_ohm_m_s": {"300 K": [0.079, 0.78, 7.4, 57], "600 K": [0.072, 0.72, 6.9, 56], "900 K": [0.068, 0.68, 6.6, 56]}, "conductivity_over_relaxation_time_by_axis_1e18_per_ohm_m_s": {"a": {"300 K": [0.089, 0.89, 8.7, 73], "600 K": [0.086, 0.86, 8.4, 72], "900 K": [0.082, 0.82, 8.1, 71]}, "c": {"300 K": [0.057, 0.56, 4.8, 25], "600 K": [0.046, 0.45, 4.0, 25], "900 K": [0.038, 0.38, 3.5, 26]}}, "fermi_level_above_the_conduction_band_bottom_eV": {"300 K": [-0.08, -0.01, 0.08, 0.37], "600 K": [-0.21, -0.09, 0.05, 0.37], "900 K": [-0.37, -0.19, 0.01, 0.36]}, "conductivity_mass_in_electron_masses": {"300 K": [0.36, 0.36, 0.38, 0.49], "600 K": [0.39, 0.39, 0.41, 0.5], "900 K": [0.42, 0.42, 0.43, 0.51]}, "seebeck_mass_in_electron_masses": {"300 K": [0.85, 0.85, 0.89, 0.77], "600 K": [0.88, 0.88, 0.9, 0.83], "900 K": [0.89, 0.89, 0.89, 0.91]}, "highest_power_factor_over_relaxation_time_1e10_W_per_m_K2_s": {"300 K": 9.2, "600 K": 25, "900 K": 41}, "doping_at_that_power_factor_per_cm3": {"300 K": 7e+19, "600 K": 2e+20, "900 K": 3e+20}, "seebeck_coefficient_at_that_power_factor_microvolt_per_K": {"300 K": -130, "600 K": -143, "900 K": -150}, "gap_of_these_bands_eV": 2.17}, "ground_state": {"method": "r²SCAN", "program": "dft", "energy_above_hull_meV_per_atom": 0, "magnetic_order": "none"}, "notes_on_the_results": {"notes": ["The bands are r²SCAN's, corrected by a fit to HSE06's own levels at 44 k-points. Near the edges the fit misses a point that is left out of it by about 1 meV, on average.", "The bands have a gap of 2.17 eV, against a gap of 1.87 eV in r²SCAN with spin–orbit coupling.", "The sums count the calculated bands' states within 1.2 eV of the band edges, with BoltzTraP2's limit on the Fermi function's argument (fd._FD_XMAX) set to 60. For the second set, our script finds the mean squared velocity at each energy in bins of 0.005 meV, on up to eight randomly shifted k-meshes.", "BoltzTraP2 interpolated the bands from 1,316 k-points that symmetry leaves distinct, and misses further points near the edges by about 1 meV. The crystal's lattice planes lie up to 16.6 Å apart, so each k-point near a band edge was put on a line of 16 across the zone, at right angles to those planes. As a check, the sums were repeated with lines of half as many, and with a Fourier series that is smoother from one line to the next, each time with other random shifts. That changes the given tables of Seebeck coefficients and conductivities by 1% or less, with a coefficient's size taken as at least 86 μV/K and at most 500."]}, "run_times": {"this_property": ["r²SCAN+SOC single point with band energies, 12 runs (10 atoms, 49 k-points): from 13 s (bands at 24 k-points) to 3.9 min (bands at 140 k-points) on 16 vCPUs, summing to 20 min.", "r²SCAN+SOC single point with band energies (10 atoms, 49 k-points, bands at 4 k-points): 18 s on 4 vCPUs (AMD EPYC).", "Gaussian-process model of a hybrid's correction to the bands, 3 runs: 1 to 2 s each on 4 vCPUs (AMD EPYC), summing to 5 s.", "HSE06+SOC single point with band energies, 2 runs (10 atoms, 16 k-points, light settings): 3.5 min (bands at 18 k-points) and 3.8 min (bands at 22 k-points) on 16 vCPUs (AMD EPYC).", "BoltzTraP2, band interpolation and Boltzmann transport, 3 runs (10 atoms, 28 bands): from 31 s (668 irreducible k-points) to 64 s (1,316 irreducible k-points) on 4 vCPUs (AMD EPYC), summing to 2.5 min.", "Together these used 7.5 vCPU-hours."]}}